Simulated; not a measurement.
{"formula": "Sc6CuSb2", "space_group": "P-62m", "property": "optical response and colour of a metal", "method": {"name": "r²SCAN", "program": "dft", "known_error": "In our tests on 21 metals, its reflectance near 633 nm missed the measured one by 4 percentage points in the median, but by 19 to 28 in copper, TiN and AuAl₂, and in an earlier test by 38 in VN."}, "notes": ["The spectrum is that of independent particles, without local fields or spin–orbit coupling. The free electrons' damping isn't calculated, but taken as 0.1 eV. The transitions between bands are smeared by 0.1 eV, and their lifetimes, which would smooth peaks and dips, are left out.", "A reflectance is a flat surface's at normal incidence, and the colour is that of its mirror reflection in daylight. They and ε are means over polarisations. The film is free-standing and has that mean ε, and the sunlight is AM1.5G. The sphere is far smaller than the wavelength, and a value for a range is a mean over photon energy. The dip is the lowest clear local minimum from 390 to 750 nm, and its place is only rough.", "These are the figures of the magnetic order that is given, and can change much with that order. The plasma energy and colour can be far off if the moments are false.", "The lowest plasmon is taken as the first energy at which ε₁ rises through zero with an ε₂ under 2, or under 5 if that zero is sharp. The strongest peak of energy loss can lie far higher. Over 8 eV ε₁ often grazes zero, so the plasmon can be many eV wide, and another zero could have counted. Its energy hasn't been tested against measurement.", "The remaining notes are on the crystal's structure and ground state.", "r²SCAN can give a metal moments that are too large, or that the real one lacks, and can choose the wrong order."], "values": {"unscreened_plasma_energy_of_free_electrons_eV": 2.17, "least_unscreened_plasma_energy_over_polarisations_eV": 1.5, "polarisation_of_plasmon_and_onset": "along c", "lowest_plasmon_eV": 14.62, "interband_onset_eV": null, "reflectance_percent": {"450 nm": 37, "550 nm": 40, "633 nm": 43, "650 nm": 45}, "permittivity_at_633_nm": {"ε1": 1.1, "ε2": 12}, "dip_in_reflectance": {"wavelength_nm": 490, "reflectance_percent": 35}, "interband_ε2": {"0.5 eV": 25, "0.75 eV": 22, "1 eV": 25, "1.25 eV": 26, "1.5 eV": 20, "2 eV": 12, "3 eV": 11, "5 eV": 7.2}, "colour_CIELAB": {"L*": 69, "a*": 3, "b*": 4, "C*": 5}, "sunlight_absorbed_by_an_opaque_piece_percent": 53, "daylight_through_a_10_nm_film_percent": 39, "width_of_hyperbolic_range_eV": 0.0, "absorption_of_a_small_sphere_in_water_um2_per_um3": {"400 to 700 nm": 18, "700 to 1350 nm": 6.4}, "mean_interband_ε2_from_800_to_2500_nm": 24}, "structure": {"cell": {"a": 7.668, "c": 3.951}, "sites": [["Sc", "3f", 0.4022, 0, 0], ["Sc", "3g", 0.7616, 0, 0.5], ["Cu", "1a", 0, 0, 0], ["Sb", "2d", "1/3", "2/3", 0.5]], "relaxed_in": "r²SCAN", "starting_structure": "a calculated one from the Alexandria database"}, "ground_state": {"method": "r²SCAN", "program": "dft", "energy_above_hull_meV_per_atom": 22, "magnetic_order": "ferromagnetic"}, "notes_on_the_results": {"notes": ["The free electrons' plasma energy is 2.17 eV (1.5 across c and 3.1 along c). The plasmon is given for light polarised along c, where the crystal conducts best. That polarisation's ε₁ first rises through zero at 0.68 eV, but with an ε₂ of 23 that is too damped to count as a plasmon. The lowest zero that is sharp, or has little loss, is the plasmon at 14.62 eV.", "Up to 8 eV, the mean ε₂ of the transitions between bands has a local peak of 26 at 1.1 eV. For light polarised along c, the ε₂ of the transitions between bands is already over 1 at 0.3 eV, the lowest energy that is looked at, so no onset is given. A clear window, in which it stays under 1 just above the plasmon, is looked for only where the plasmon lies under 5 eV.", "At 633 nm, depending on the polarisation, it reflects 46% across c and 38% along c, a contrast of 7 points by the unrounded values.", "The absorption of a small sphere of it in water has no strong, clear peak between 0.5 and 5 eV, but rises to 56 μm² per μm³ by 5 eV. The sphere's plasmon needs ε₁ near −3.5 and a small ε₂.", "From 4.39 eV to 4.83 eV, ε₁ is negative for one polarisation and positive for another, and that is the widest of several such stretches. But to count as hyperbolic it has to be larger in size than ε₂ in both, and no such range is 0.05 eV wide. Within that stretch it comes nearest at 4.56 eV, where ε is −1.1 + 7.3i across c and 1.0 + 7.8i along c."]}, "run_times": {"this_property": ["r²SCAN single point with independent-particle optics (9 atoms, 624 k-points, 149 bands, k·p interpolation between the k-points, spin-polarised): 5.4 min on 4 vCPUs (AMD EPYC)."]}}